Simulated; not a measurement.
{"formula": "VMnIr6", "space_group": "P4/mmm", "property": "orbital make-up of the electronic states", "method": {"name": "r²SCAN, with Löwdin's projections of the states", "program": "our DFT code", "known_error": "In our tests on 61 crystals, our DFT code and VASP agreed within 0.05 eV on a centre and 1 point on a share nine times in ten, but another choice of orbitals often changes a share by 10 to 60% of itself, and typically moves a centre by 0.1 eV, or by 0.3 for an early metal's d and 0.7 for a metal's p."}, "notes": ["Our DFT code projects the states on free atoms' orbitals, made orthogonal by Löwdin's method, and our own script averages over energy, so counts and shares are approximate.", "A shell's centre is the mean energy of the middle 80% of its filled states, over all its element's atoms, and its marks are the means around their 10% and 90% points. Its count includes its share of the bonds, so a formally empty shell has one too.", "Energies are from the Fermi level, and states are counted down to −12 eV, or −17 for V 3d. A shell may have gaps between its marks, so its centre is a mean and needn't be a level. Weight in a distant band can pull a mark far out, and the centre too.", "Densities of states are of both spins, and are converged to about 5%, except beside narrow peaks and in dips. Those at the Fermi level are averaged over about 0.1 eV, so beside a steep edge they take in its tail.", "The rest of the states lies in shells that aren't named, such as most elements' outer s, or in no orbital, as between the atoms. Most metals' empty p shells aren't projected on, so their neighbours' counts and shares take in part of that weight.", "These states are calculated without spin–orbit coupling, which would split Ir 5d.", "The remaining notes are on the crystal's structure and ground state.", "r²SCAN can give a metal moments that are too large, or that the real one lacks, and can choose the wrong order."], "values": {"filled_shells": {"V 3d": {"electrons_per_atom": 3.8, "centre_eV": -2.46, "lower_mark_eV": -5.8, "upper_mark_eV": -0.5}, "Mn 3d": {"electrons_per_atom": 5.6, "centre_eV": -2.91, "lower_mark_eV": -5.5, "upper_mark_eV": -0.8}, "Ir 5d": {"electrons_per_atom": 7.9, "centre_eV": -3.57, "lower_mark_eV": -6.2, "upper_mark_eV": -0.8}}, "states_at_the_fermi_level_per_eV_per_atom": 0.74, "mean_states_per_eV_per_atom_in_ranges_from_the_fermi_level": {"−1.5 to 0 eV": 1.07, "−0.3 to 0 eV": 0.87, "0 to 0.3 eV": 0.64, "0 to 1.5 eV": 0.74}, "shares_at_the_fermi_level_percent": {"Ir 5d": 72, "Mn 3d": 10, "V 3d": 9, "the rest": 8}, "states_at_the_fermi_level_per_eV_per_atom_of_its_element": {"V 3d": 0.56, "Mn 3d": 0.6, "Ir 5d": 0.71}}, "structure": {"cell": {"a": 5.398, "c": 3.811}, "sites": [["V", "1a", 0, 0, 0], ["Mn", "1c", 0.5, 0.5, 0], ["Ir", "2f", 0, 0.5, 0], ["Ir", "4k", 0.2471, 0.2471, 0.5]], "relaxed_in": "r²SCAN", "starting_structure": "a calculated one from the Alexandria database"}, "ground_state": {"method": "r²SCAN", "program": "our DFT code", "energy_above_hull_meV_per_atom": 9, "magnetic_order": "ferromagnetic"}, "notes_on_the_results": {"notes": ["Within 1.5 eV of the Fermi level the density of states, per eV and atom and averaged over about 0.1 eV, is highest (1.52) at the upper end of that range. Within 1.5 eV of the Fermi level it is lowest (0.46) at +0.60 eV."]}, "run_times": {"this_property": ["Our DFT code, r²SCAN single point with density of states (8 atoms, 441 k-points, 2,448-point k-mesh for the density of states, spin-polarised): 26 s on 16 vCPUs (AMD EPYC)."]}}